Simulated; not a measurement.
{"formula": "Ca5Sb3O", "space_group": "I4/mcm", "property": "Mössbauer parameters", "of": {"nucleus": "121Sb"}, "method": {"name": "r²SCAN+rVV10", "program": "dft", "known_error": "In our tests its isomer shifts missed 16 measured ones by 0.5 mm/s on average, and its quadrupole couplings missed 83 measured ones of various elements, three of them Sb's, by 10% in the median."}, "notes": ["The parameters are for atoms at rest. Velocities are for the γ ray of 37.13 keV. The coupling is eQVzz, for the ground level's tabulated quadrupole moment Q of −543 mb (Stone, IAEA, INDC(NDS)-0833, 2021). A site's number counts its element's sites in the structure's order.", "The isomer shift is against InSb, from the density at the nucleus by a straight line that is fitted to the measured shifts of 16 sites. In our tests that line put InSb itself at +0.47 mm/s, and not at zero. How well it ranks similar crystals hasn't been tested.", "Spin–orbit coupling is left out, which can move the gradients at and beside Sb. In our tests it moved some heavy elements' by next to nothing, and Bi's in Bi₂Se₃ by over half."], "values": {"sites": {"Sb1": {"isomer_shift_mm_per_s": 1.57, "quadrupole_coupling_mm_per_s": -0.17, "Vzz_1e21_V_per_m2": 0.39, "asymmetry": 0, "Vzz_axis": "along c (towards a neighbouring Ca)"}, "Sb2": {"isomer_shift_mm_per_s": 0.89, "quadrupole_coupling_mm_per_s": -10.56, "Vzz_1e21_V_per_m2": 24.1, "asymmetry": 0.16, "Vzz_axis": "at right angles to c (towards a neighbouring Sb)"}}, "mean_isomer_shift_mm_per_s": 1.12}, "structure": {"cell": {"a": 8.186, "c": 14.391}, "sites": [["Ca", "4c", 0, 0, 0], ["Ca", "16l", 0.1473, 0.6473, 0.153], ["Sb", "4a", 0, 0, 0.25], ["Sb", "8h", 0.3536, 0.8536, 0], ["O", "4b", 0, 0.5, 0.25]], "relaxed_in": "r²SCAN+rVV10", "starting_structure": "a calculated one from the Alexandria database"}, "ground_state": {"method": "r²SCAN+rVV10", "program": "dft", "energy_above_hull_meV_per_atom": 32, "magnetic_order": "none"}, "notes_on_the_results": {"notes": ["By Löwdin's projections, Sb1's valence shell holds 1.60 s and 4.29 p electrons, of which the p orbital along the axis of Vzz holds 1.44 electrons, and the two across it 1.43 each on average; Sb2's valence shell holds 1.58 s and 4.07 p electrons, of which the p orbital along the axis of Vzz holds 1.18 electrons, and the two across it 1.45 each on average. These counts move charge from anions to cations, so they compare only between sites with like neighbours, and to about 0.03 electron. In our tests such counts followed large changes of a gradient, but not always those of about 10%. In a few test crystals an s electron was worth about −19 mm/s of shift, and a p electron +1."]}, "run_times": {"this_property": ["r²SCAN+rVV10 single point with electric field gradients, 2 runs (18 atoms): 18 s (200 k-points) and 20 s (432 k-points) on 16 vCPUs (AMD EPYC).", "r²SCAN+rVV10 single point (18 atoms, 6×6×6 k-mesh): 21 s on 16 vCPUs (AMD EPYC).", "Together these used 16 vCPU-minutes."]}}